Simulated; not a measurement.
{"formula": "CdSc2Se4", "space_group": "Fd-3m", "property": "surface energy and band edges", "of": {"face": "(1 0 0)", "terminations": ["half a plane of Cd, with 2 Se at 1.30 Å beneath it as cut", "half a plane of Cd, with 2 Se at 1.30 Å beneath it as cut"]}, "method": {"name": "r²SCAN+rVV10 on a slab, with HSE06 for the band edges that are marked so", "program": "dft", "known_error": "In our tests on ten faces, ionisation energies were on average 0.4 eV off in HSE06 and 0.8 in r²SCAN, and up to 1.1 and 1.7 too low (MgO), and seven faces' affinities 0.3 and 0.4 eV off on average, and up to 0.9 and 1.2; the surface energy is untested."}, "notes": ["The band edges are the crystal's own, and leave out the face's states in the gap, which either side may hold.", "The cut leaves half of one plane on each side, and a face that ends in a whole plane can have very different values.", "The cut breaks 6.3 Sc–Se (2.70 Å) and 3.2 Cd–Se (2.62 Å) bonds per nm², for the two new faces together.", "The slab's two sides end in the same planes, but their atoms may lie differently, so its energy and stress are their means, and any pair of numbers has one for each.", "The slab is bare and stoichiometric. A learned potential (PET-OMat) chose its cut and starting positions, from which r²SCAN+rVV10 relaxed it, with its middle held. A reconstruction may have been missed."], "caution": "Some of these results are doubtful; see the notes after them.", "structure": {"origin_choice": 2, "cell": {"a": 11.229}, "sites": [["Cd", "8a", 0.125, 0.125, 0.125], ["Sc", "16d", 0.5, 0.5, 0.5], ["Se", "32e", 0.2596, 0.2596, 0.2596]], "relaxed_in": "r²SCAN+rVV10", "starting_structure": "a calculated one from the Materials Project", "slab": {"atoms": 84, "thickness_A": 16.8, "surface_cell": {"a": 7.94, "b": 15.88, "gamma": 90.0}}}, "values": {"mean_surface_energy_J_per_m2": 0.66, "ionisation_energy_eV": [5.88, 5.89], "electron_affinity_eV": [5.03, 5.04], "ionisation_energy_hse06_eV": [6.11, 6.13], "electron_affinity_hse06_eV": [4.76, 4.77], "filled_surface_states_above_valence_top_eV": 0.2, "mean_tensile_surface_stress_averaged_over_directions_N_per_m": 0.1, "outer_atoms_move_out_from_slab_middle_A": [{"Cd": -1.51}, {"Cd": -1.54}]}, "ground_state": {"method": "r²SCAN+rVV10", "program": "dft", "energy_above_hull_meV_per_atom": 0, "magnetic_order": "none"}, "notes_on_the_results": {"notes": ["Relaxing moves Cd atoms by up to 1.5 Å, so the values are of a face that has rearranged, and may no longer end as it was cut.", "The surface stress isn't converged with thickness: a thinner slab gives 0.5 N/m.", "The remaining notes are on the crystal's structure and ground state.", "At its size, the gap in r²SCAN+rVV10 is typically 20 to 40% too narrow, by our tests, and can be under half the real one."]}, "run_times": {"this_property": ["The learned potential PET-OMat, first guess at the structure, which DFT may not use (14 atoms): 9 s on 4 vCPUs (Intel Xeon).", "The learned potential PET-OMat, screening and relaxations of candidate slabs, 3 runs (at most 128 atoms): from 1.8 min (1 face) to 7.0 min (8 faces) on 16 vCPUs (AMD EPYC), summing to 11 min.", "r²SCAN+rVV10 single point, 8 runs: from 30 s (14 atoms, 108 k-points) to 9.2 min (42 atoms, 49 k-points, cell with vacuum) on 4 vCPUs, summing to 23 min.", "r²SCAN+rVV10 single point, 15 runs: from 29 s (56 atoms, 6 k-points, cell with vacuum) to 4.2 min (84 atoms, 8 k-points, cell with vacuum) on 16 vCPUs, summing to 23 min.", "r²SCAN+rVV10 single point (28 atoms, 336 k-points): 6 s on one H100 GPU.", "r²SCAN+rVV10 relaxation in a fixed cell, 5 runs (6 k-points, cell with vacuum): from 46 s (42 atoms, 8 steps) to 2.0 min (56 atoms, 10 steps) on 16 vCPUs (AMD EPYC), summing to 7.0 min.", "r²SCAN+rVV10 relaxation in a fixed cell (84 atoms, 6 k-points, cell with vacuum, 7 steps): 9 s on one H100 GPU.", "r²SCAN+rVV10 single point with band energies (84 atoms, 8 k-points, bands at 14 k-points, cell with vacuum): 10 s on one H100 GPU.", "r²SCAN+rVV10 single point with band energies (14 atoms, 4×4×4 k-mesh, bands at 1 k-point): 17 s on 4 vCPUs (Intel Xeon Platinum 8259CL).", "r²SCAN+rVV10 single point with band energies, 2 runs (12 k-points, bands at 14 k-points, cell with vacuum): 1.9 min (70 atoms) and 2.1 min (84 atoms) on 16 vCPUs (AMD EPYC).", "HSE06 single point (14 atoms, 4×4×4 k-mesh): 27 s on 16 vCPUs (AMD EPYC).", "HSE06 single point, 3 runs (6 k-points, cell with vacuum): from 3.1 min (42 atoms) to 6.5 min (56 atoms) on 16 vCPUs (AMD EPYC), summing to 16 min.", "Together these used 18 vCPU-hours and 26 s of an H100.", "These runs were for 6 cuts of its faces together."]}}